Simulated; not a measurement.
{"material": "amorphous Si₂Ta₂O₉ on InGaP₂", "family": "amorphous insulators on silicon, germanium and other cubic channels", "design": {"channel": "InGaP2", "host": "Ta", "guest": "Si", "share": 0.5, "nitrogen": 0}, "what": "one periodic stack of amorphous Si₂Ta₂O₉ and InGaP₂(001), with two interfaces", "formula": "Ga24In24Ta20O102P40Si20", "method": "A stack is periodic, with two abrupt interfaces on InGaP₂(001), and has no native oxide, interlayer, hydrogen or fixed charge. Both of the channel's faces end in Ga and In. The insulator has just enough extra anions to take the electrons of the faces' cut bonds. The channel is an unstrained, ordered cell of eight atoms, and not a random alloy. The insulator was melted and quenched between the faces by the learned potential PET-MAD, with every mass set to 25 u, under restraints that keep the channel whole, its back bonds free of anions, the anions apart and the film unpolarised. Then r²SCAN relaxed it for up to about eight steps at one k-point, with the channel's inner planes held, and lined up the two sides by the potentials at their atoms. The insulator's edges are medians over 6 cells of the glass alone, which PET-MAD quenched and r²SCAN relaxed. They are from PBE0 with 1/ε∞ of exact exchange, in one snapshot of PET-MAD's zero-point and 300 K vibrations. The channel's edges are HSE06's at r²SCAN's lattice, with the valence edge raised as spin–orbit coupling raises r²SCAN's. The code is our DFT code, but for the channel's lattice and spin–orbit shift and the glass's ε∞, which are VASP's.", "check_against_measurements": {"summary": "This method failed its check, against internal photoemission from one group on 12 channels and photoemission from seven groups on silicon. Between channels, a change in the insulator's conduction edge over the channel's valence edge was 0.68 eV off (root mean square), where 0.5 was allowed and predicting no change gives 0.70. A change of insulator was 0.69 eV off for electrons, against 0.64, and 0.87 for holes, against 0.92. Without silica, both were about twice as far off as predicting no change. Against internal photoemission, the conduction edges of insulators other than silica lay 0.5 eV too low on silicon, on average, and 0.5 eV too high on germanium. Barriers for holes were 0.7 eV too high on average, and Al₂O₃'s and HfO₂'s on silicon 0.9 to 2.3 eV too high. Nine of the alloy channels weren't compared, SiGe among them. The channel's gap, which the barrier for electrons subtracts, is unchecked, as are the density, the permittivity and the bonds.", "properties": {}}, "caveats": ["The potential feels no long-range field, and it sets where the ions near the interface end up, and so the interface's dipole. Melting eight pairs again in r²SCAN moved their mean barriers by up to 0.7 eV, and the standard errors leave that out.", "A stack has a gap if r²SCAN gives it over 0.3 eV at its one k-point. The others are averaged in, and the mean is unsound if they are the majority.", "By our own rule, a cell is partly crystallised if its cations' strongest Bragg peak is over half a perfect crystal's. Glassy ones have 0.15 to 0.4 of it, and some lie between.", "The hybrid's gaps of these glasses can miss those of real films by about 2 eV either way. Silica's is 9.9 eV against a measured 8.9 (Afanas'ev and Stesmans, 2000)."], "this_stack": {"electron_barrier_ev": 1.092, "hole_barrier_ev": 3.924, "r2scan_gap_at_one_k_point_ev": 1.824}, "mean_of_all_stacks": {"electron_barrier_ev": 1.655, "hole_barrier_ev": 3.36, "percent_with_a_gap": 100.0}, "partly_crystallised": false, "strongest_bragg_peak_of_the_cations": 0.242, "mean_atom_of_the_channel_faces": {"bonds_to_insulator_anions": 2.188, "bonds_to_insulator_cations": 0.125, "bonds_along_the_face": 0.0, "share_with_under_four_bonds": 0.0}, "largest_force_left_ev_angstrom": 0.104, "quench_ps": 13.8, "structure_from_learned_potential": {"lattice_angstrom": [[11.355, 0.0, 0.0], [0.0, 11.355, 0.0], [0.0, 0.0, 32.804]], "sites_fractional": [["Ga", 0.0246, 0.9874, 0.4282], ["In", 0.2662, 0.2934, 0.442], ["Ga", 0.9732, 0.5139, 0.4394], ["In", 0.2843, 0.7832, 0.4244], ["Ga", 0.472, 0.008, 0.4199], ["In", 0.7782, 0.2816, 0.4374], ["Ga", 0.5083, 0.473, 0.4267], ["In", 0.7839, 0.7904, 0.4372], ["P", 0.1071, 0.3832, 0.3963], ["P", 0.3702, 0.151, 0.3853], ["P", 0.1269, 0.8726, 0.3813], ["P", 0.3885, 0.6172, 0.3892], ["P", 0.6323, 0.366, 0.3848], ["P", 0.8881, 0.1206, 0.3956], ["P", 0.6031, 0.8672, 0.3905], ["P", 0.8837, 0.6423, 0.3905], ["Ga", 0.0014, 0.2483, 0.35], ["In", 0.2571, 0.0105, 0.3427], ["Ga", 0.0012, 0.7492, 0.344], ["In", 0.2426, 0.4965, 0.3478], ["Ga", 0.5039, 0.2519, 0.3441], ["In", 0.7456, 0.9994, 0.3493], ["Ga", 0.5004, 0.7462, 0.3452], ["In", 0.756, 0.5088, 0.3461], ["P", 0.1144, 0.125, 0.3029], ["P", 0.3856, 0.375, 0.3029], ["P", 0.1144, 0.625, 0.3029], ["P", 0.3856, 0.875, 0.3029], ["P", 0.6144, 0.125, 0.3029], ["P", 0.8856, 0.375, 0.3029], ["P", 0.6144, 0.625, 0.3029], ["P", 0.8856, 0.875, 0.3029], ["Ga", 0.0, 0.0, 0.2596], ["In", 0.25, 0.25, 0.2596], ["Ga", 0.0, 0.5, 0.2596], ["In", 0.25, 0.75, 0.2596], ["Ga", 0.5, 0.0, 0.2596], ["In", 0.75, 0.25, 0.2596], ["Ga", 0.5, 0.5, 0.2596], ["In", 0.75, 0.75, 0.2596], ["P", 0.1144, 0.375, 0.2163], ["P", 0.3856, 0.125, 0.2163], ["P", 0.1144, 0.875, 0.2163], ["P", 0.3856, 0.625, 0.2163], ["P", 0.6144, 0.375, 0.2163], ["P", 0.8856, 0.125, 0.2163], ["P", 0.6144, 0.875, 0.2163], ["P", 0.8856, 0.625, 0.2163], ["Ga", 0.0, 0.25, 0.1731], ["In", 0.25, 0.0, 0.1731], ["Ga", 0.0, 0.75, 0.1731], ["In", 0.25, 0.5, 0.1731], ["Ga", 0.5, 0.25, 0.1731], ["In", 0.75, 0.0, 0.1731], ["Ga", 0.5, 0.75, 0.1731], ["In", 0.75, 0.5, 0.1731], ["P", 0.1144, 0.125, 0.1298], ["P", 0.3856, 0.375, 0.1298], ["P", 0.1144, 0.625, 0.1298], ["P", 0.3856, 0.875, 0.1298], ["P", 0.6144, 0.125, 0.1298], ["P", 0.8856, 0.375, 0.1298], ["P", 0.6144, 0.625, 0.1298], ["P", 0.8856, 0.875, 0.1298], ["Ga", 0.9988, 0.0053, 0.0867], ["In", 0.2424, 0.2548, 0.0861], ["Ga", 0.0043, 0.4992, 0.0843], ["In", 0.2547, 0.7448, 0.0859], ["Ga", 0.5094, 0.9935, 0.0889], ["In", 0.7507, 0.2479, 0.0847], ["Ga", 0.5039, 0.4997, 0.0863], ["In", 0.7532, 0.7468, 0.0848], ["P", 0.117, 0.3756, 0.0372], ["P", 0.4013, 0.1338, 0.052], ["P", 0.1394, 0.9005, 0.0495], ["P", 0.3859, 0.6124, 0.0416], ["P", 0.6343, 0.3953, 0.0416], ["P", 0.8761, 0.1147, 0.0402], ["P", 0.6184, 0.8772, 0.0418], ["P", 0.9063, 0.6361, 0.0409], ["Ga", 0.97, 0.2623, 0.9993], ["In", 0.2964, 0.0083, 0.0036], ["Ga", 0.0368, 0.7796, 0.0049], ["In", 0.2792, 0.4742, 0.9917], ["Ga", 0.5071, 0.2651, 0.0103], ["In", 0.7889, 0.9455, 0.9935], ["Ga", 0.5005, 0.7466, 0.0029], ["In", 0.7915, 0.5047, 0.993], ["O", 0.5626, 0.8424, 0.4981], ["Ta", 0.0916, 0.1811, 0.7124], ["O", 0.0901, 0.7971, 0.8485], ["O", 0.7581, 0.3952, 0.8169], ["Si", 0.8431, 0.8781, 0.7937], ["Ta", 0.2548, 0.5933, 0.5098], ["O", 0.3925, 0.7916, 0.6124], ["O", 0.5949, 0.227, 0.8107], ["O", 0.485, 0.5661, 0.6013], ["Ta", 0.6965, 0.9926, 0.6591], ["O", 0.5716, 0.9728, 0.8504], ["O", 0.4067, 0.6372, 0.5141], ["O", 0.2785, 0.4419, 0.685], ["O", 0.7968, 0.624, 0.9298], ["O", 0.9274, 0.2381, 0.7182], ["O", 0.4694, 0.3327, 0.5419], ["Ta", 0.2641, 0.0469, 0.7871], ["Ta", 0.5511, 0.428, 0.579], ["O", 0.8861, 0.2886, 0.6433], ["O", 0.1362, 0.0713, 0.4567], ["O", 0.7987, 0.0375, 0.6152], ["O", 0.2076, 0.979, 0.5262], ["O", 0.5556, 0.0992, 0.5337], ["Ta", 0.253, 0.7622, 0.8468], ["Si", 0.8897, 0.4494, 0.8171], ["O", 0.7547, 0.9609, 0.4592], ["Si", 0.5646, 0.5855, 0.7699], ["O", 0.2816, 0.7897, 0.9028], ["O", 0.8962, 0.7489, 0.7821], ["O", 0.2472, 0.4641, 0.4786], ["O", 0.1549, 0.1836, 0.8811], ["O", 0.9123, 0.5227, 0.7749], ["O", 0.4017, 0.3423, 0.9744], ["Ta", 0.5115, 0.1254, 0.8498], ["Ta", 0.8704, 0.3309, 0.5917], ["O", 0.6032, 0.6693, 0.9673], ["O", 0.1584, 0.2305, 0.6653], ["O", 0.8947, 0.5363, 0.8568], ["O", 0.2729, 0.664, 0.6937], ["O", 0.0286, 0.9716, 0.8971], ["O", 0.2739, 0.1423, 0.9534], ["Ta", 0.3166, 0.3168, 0.651], ["Ta", 0.7825, 0.2854, 0.6977], ["O", 0.8144, 0.9113, 0.6856], ["Ta", 0.5478, 0.7233, 0.6138], ["O", 0.086, 0.5634, 0.7188], ["O", 0.0191, 0.6161, 0.4826], ["O", 0.3407, 0.3262, 0.8929], ["O", 0.3386, 0.9448, 0.4549], ["Si", 0.1604, 0.5431, 0.9017], ["O", 0.7537, 0.7031, 0.4915], ["O", 0.8845, 0.4034, 0.462], ["Si", 0.648, 0.344, 0.7912], ["Ta", 0.953, 0.6496, 0.7391], ["O", 0.02, 0.0307, 0.6972], ["O", 0.5596, 0.2247, 0.8917], ["O", 0.9822, 0.8482, 0.4606], ["Ta", 0.646, 0.9812, 0.5013], ["O", 0.1281, 0.3143, 0.7473], ["O", 0.2165, 0.3285, 0.8231], ["O", 0.3275, 0.16, 0.4874], ["O", 0.0352, 0.6062, 0.9144], ["Ta", 0.5863, 0.8027, 0.8383], ["O", 0.9859, 0.3408, 0.8143], ["O", 0.8811, 0.1907, 0.5623], ["O", 0.9347, 0.8599, 0.9753], ["O", 0.6525, 0.5866, 0.7316], ["O", 0.378, 0.8362, 0.9766], ["Si", 0.7155, 0.5735, 0.6885], ["Si", 0.2546, 0.8074, 0.9512], ["O", 0.1844, 0.8867, 0.6005], ["O", 0.5438, 0.0001, 0.6927], ["O", 0.7127, 0.3786, 0.5901], ["O", 0.4579, 0.3468, 0.624], ["Si", 0.9807, 0.8698, 0.8671], ["O", 0.2968, 0.8745, 0.6808], ["O", 0.704, 0.8647, 0.8005], ["Si", 0.1138, 0.918, 0.5582], ["O", 0.0283, 0.1599, 0.9586], ["O", 0.8926, 0.7655, 0.8823], ["O", 0.4441, 0.3418, 0.4547], ["O", 0.2586, 0.5466, 0.9361], ["O", 0.127, 0.5541, 0.6393], ["O", 0.1179, 0.1391, 0.792], ["O", 0.0606, 0.7992, 0.5363], ["Si", 0.1342, 0.4774, 0.5974], ["O", 0.6121, 0.6582, 0.8079], ["O", 0.2318, 0.7377, 0.7791], ["O", 0.556, 0.0824, 0.4599], ["Si", 0.9067, 0.6282, 0.895], ["Ta", 0.512, 0.2258, 0.4979], ["Si", 0.1069, 0.2868, 0.7955], ["Ta", 0.3281, 0.7625, 0.7368], ["O", 0.1985, 0.7377, 0.48], ["O", 0.649, 0.6461, 0.6533], ["O", 0.5748, 0.5894, 0.4563], ["O", 0.3529, 0.022, 0.6342], ["O", 0.1944, 0.9396, 0.9526], ["O", 0.2364, 0.0872, 0.7269], ["O", 0.4229, 0.7789, 0.8327], ["O", 0.6305, 0.735, 0.8873], ["O", 0.3859, 0.1341, 0.8055], ["Ta", 0.6022, 0.665, 0.5061], ["O", 0.4521, 0.663, 0.7513], ["O", 0.7127, 0.8661, 0.9436], ["O", 0.7015, 0.3078, 0.7462], ["O", 0.3902, 0.1983, 0.684], ["O", 0.6156, 0.5201, 0.5362], ["O", 0.7012, 0.1599, 0.6757], ["Si", 0.8644, 0.0469, 0.5715], ["O", 0.9993, 0.998, 0.5695], ["O", 0.2169, 0.6027, 0.8596], ["O", 0.367, 0.9311, 0.7493], ["O", 0.0005, 0.4343, 0.5837], ["Si", 0.2137, 0.3136, 0.8726], ["Si", 0.9367, 0.926, 0.7134], ["Ta", 0.3836, 0.0327, 0.6928], ["O", 0.2484, 0.9346, 0.8253], ["O", 0.6161, 0.8769, 0.6305], ["Si", 0.2527, 0.0362, 0.4827], ["O", 0.2211, 0.3665, 0.6045], ["O", 0.8466, 0.6278, 0.6968], ["O", 0.5312, 0.1573, 0.9686], ["O", 0.6611, 0.2756, 0.4869], ["Si", 0.6886, 0.7318, 0.9337], ["O", 0.5495, 0.4481, 0.7829], ["O", 0.1664, 0.7233, 0.9757], ["Si", 0.0506, 0.7534, 0.4891], ["Ta", 0.4215, 0.2125, 0.9293], ["O", 0.8792, 0.9651, 0.7563], ["O", 0.3879, 0.0911, 0.8875], ["Si", 0.3005, 0.888, 0.6296], ["O", 0.7338, 0.4365, 0.6763], ["Si", 0.1871, 0.555, 0.6845], ["O", 0.7766, 0.9879, 0.5393], ["O", 0.8768, 0.363, 0.9721], ["O", 0.1882, 0.5591, 0.5613], ["Ta", 0.1273, 0.0818, 0.9254], ["O", 0.0048, 0.801, 0.7145], ["O", 0.6148, 0.7332, 0.5648], ["O", 0.1229, 0.409, 0.8908], ["O", 0.9065, 0.9372, 0.8324]]}, "structure_after_r2scan": {"lattice_angstrom": [[11.355, 0.0, 0.0], [0.0, 11.355, 0.0], [0.0, 0.0, 32.804]], "sites_fractional": [["Ga", 0.0203, 0.9821, 0.429], ["In", 0.2633, 0.2831, 0.4422], ["Ga", 0.9718, 0.5045, 0.4396], ["In", 0.2814, 0.7786, 0.4249], ["Ga", 0.4678, 0.002, 0.4207], ["In", 0.7745, 0.2764, 0.4382], ["Ga", 0.5014, 0.4667, 0.4271], ["In", 0.7788, 0.7837, 0.4388], ["P", 0.1047, 0.3767, 0.3967], ["P", 0.3688, 0.1473, 0.3859], ["P", 0.1241, 0.8689, 0.3821], ["P", 0.3852, 0.613, 0.3893], ["P", 0.6297, 0.3625, 0.3858], ["P", 0.8854, 0.1167, 0.3963], ["P", 0.6004, 0.8618, 0.3916], ["P", 0.8827, 0.6384, 0.3916], ["Ga", 0.9988, 0.2454, 0.3498], ["In", 0.2538, 0.0072, 0.343], ["Ga", 0.9984, 0.7463, 0.3442], ["In", 0.2388, 0.4923, 0.3478], ["Ga", 0.5021, 0.2498, 0.3441], ["In", 0.7428, 0.9961, 0.3496], ["Ga", 0.4979, 0.7434, 0.3451], ["In", 0.7538, 0.5063, 0.3465], ["P", 0.1144, 0.125, 0.3029], ["P", 0.3856, 0.375, 0.3029], ["P", 0.1144, 0.625, 0.3029], ["P", 0.3856, 0.875, 0.3029], ["P", 0.6144, 0.125, 0.3029], ["P", 0.8856, 0.375, 0.3029], ["P", 0.6144, 0.625, 0.3029], ["P", 0.8856, 0.875, 0.3029], ["Ga", 0.0, 0.0, 0.2596], ["In", 0.25, 0.25, 0.2596], ["Ga", 0.0, 0.5, 0.2596], ["In", 0.25, 0.75, 0.2596], ["Ga", 0.5, 0.0, 0.2596], ["In", 0.75, 0.25, 0.2596], ["Ga", 0.5, 0.5, 0.2596], ["In", 0.75, 0.75, 0.2596], ["P", 0.1144, 0.375, 0.2163], ["P", 0.3856, 0.125, 0.2163], ["P", 0.1144, 0.875, 0.2163], ["P", 0.3856, 0.625, 0.2163], ["P", 0.6144, 0.375, 0.2163], ["P", 0.8856, 0.125, 0.2163], ["P", 0.6144, 0.875, 0.2163], ["P", 0.8856, 0.625, 0.2163], ["Ga", 0.0, 0.25, 0.1731], ["In", 0.25, 0.0, 0.1731], ["Ga", 0.0, 0.75, 0.1731], ["In", 0.25, 0.5, 0.1731], ["Ga", 0.5, 0.25, 0.1731], ["In", 0.75, 0.0, 0.1731], ["Ga", 0.5, 0.75, 0.1731], ["In", 0.75, 0.5, 0.1731], ["P", 0.1144, 0.125, 0.1298], ["P", 0.3856, 0.375, 0.1298], ["P", 0.1144, 0.625, 0.1298], ["P", 0.3856, 0.875, 0.1298], ["P", 0.6144, 0.125, 0.1298], ["P", 0.8856, 0.375, 0.1298], ["P", 0.6144, 0.625, 0.1298], ["P", 0.8856, 0.875, 0.1298], ["Ga", 0.9968, 0.0058, 0.0871], ["In", 0.2418, 0.255, 0.0866], ["Ga", 0.0036, 0.4978, 0.0847], ["In", 0.2539, 0.745, 0.0865], ["Ga", 0.5082, 0.9939, 0.089], ["In", 0.7491, 0.2481, 0.085], ["Ga", 0.5029, 0.4991, 0.0862], ["In", 0.7523, 0.7466, 0.085], ["P", 0.1123, 0.3715, 0.0377], ["P", 0.3965, 0.1302, 0.0519], ["P", 0.1347, 0.8979, 0.0499], ["P", 0.3799, 0.6082, 0.0421], ["P", 0.6286, 0.3913, 0.0408], ["P", 0.8696, 0.1096, 0.041], ["P", 0.6126, 0.8734, 0.042], ["P", 0.9024, 0.6318, 0.0413], ["Ga", 0.9636, 0.2572, 0.0016], ["In", 0.2888, 0.003, 0.0041], ["Ga", 0.0304, 0.7735, 0.0065], ["In", 0.2704, 0.4711, 0.992], ["Ga", 0.4988, 0.2608, 0.0097], ["In", 0.7815, 0.9387, 0.9942], ["Ga", 0.4924, 0.7423, 0.0039], ["In", 0.7849, 0.4987, 0.9943], ["O", 0.5504, 0.8337, 0.4995], ["Ta", 0.073, 0.1693, 0.7113], ["O", 0.0779, 0.7933, 0.8518], ["O", 0.7391, 0.3905, 0.8137], ["Si", 0.8308, 0.8662, 0.7954], ["Ta", 0.2431, 0.5825, 0.5091], ["O", 0.3822, 0.7768, 0.6167], ["O", 0.5782, 0.2173, 0.8099], ["O", 0.481, 0.5543, 0.6053], ["Ta", 0.6857, 0.9812, 0.6595], ["O", 0.5544, 0.961, 0.8494], ["O", 0.3942, 0.6275, 0.5158], ["O", 0.2678, 0.4291, 0.685], ["O", 0.7832, 0.6136, 0.9309], ["O", 0.9068, 0.2279, 0.7177], ["O", 0.4611, 0.3203, 0.5435], ["Ta", 0.2455, 0.0369, 0.7879], ["Ta", 0.5429, 0.4174, 0.5795], ["O", 0.8708, 0.2756, 0.6423], ["O", 0.1296, 0.0644, 0.459], ["O", 0.7987, 0.0195, 0.6183], ["O", 0.202, 0.9704, 0.5277], ["O", 0.5545, 0.0932, 0.5355], ["Ta", 0.239, 0.7515, 0.8482], ["Si", 0.8728, 0.4372, 0.8182], ["O", 0.7489, 0.9535, 0.4622], ["Si", 0.5454, 0.5743, 0.7702], ["O", 0.2721, 0.7769, 0.9037], ["O", 0.8885, 0.7383, 0.7848], ["O", 0.2414, 0.4534, 0.478], ["O", 0.1393, 0.1747, 0.8828], ["O", 0.9107, 0.513, 0.778], ["O", 0.392, 0.3371, 0.9738], ["Ta", 0.4945, 0.1144, 0.8491], ["Ta", 0.8594, 0.316, 0.5904], ["O", 0.5911, 0.6629, 0.968], ["O", 0.1431, 0.2202, 0.6654], ["O", 0.8752, 0.5212, 0.8588], ["O", 0.2594, 0.6529, 0.693], ["O", 0.0081, 0.9643, 0.9], ["O", 0.2651, 0.1322, 0.9538], ["Ta", 0.3061, 0.3045, 0.6508], ["Ta", 0.7649, 0.2755, 0.6959], ["O", 0.7958, 0.8962, 0.6889], ["Ta", 0.5388, 0.712, 0.6156], ["O", 0.075, 0.5492, 0.718], ["O", 0.019, 0.6053, 0.484], ["O", 0.3247, 0.3187, 0.8928], ["O", 0.3334, 0.939, 0.4565], ["Si", 0.1448, 0.5335, 0.9023], ["O", 0.7441, 0.6964, 0.4935], ["O", 0.8808, 0.3974, 0.4636], ["Si", 0.6284, 0.3339, 0.7892], ["Ta", 0.9485, 0.6398, 0.7418], ["O", 0.9995, 0.0201, 0.697], ["O", 0.5449, 0.2144, 0.8906], ["O", 0.9763, 0.8393, 0.4615], ["Ta", 0.6377, 0.9712, 0.5032], ["O", 0.1053, 0.2951, 0.7493], ["O", 0.1942, 0.3198, 0.8241], ["O", 0.3222, 0.1522, 0.4894], ["O", 0.02, 0.5963, 0.9154], ["Ta", 0.5717, 0.7903, 0.8386], ["O", 0.963, 0.3235, 0.8167], ["O", 0.8688, 0.1728, 0.5631], ["O", 0.929, 0.8555, 0.977], ["O", 0.6367, 0.5754, 0.7328], ["O", 0.3696, 0.831, 0.9771], ["Si", 0.7061, 0.5674, 0.6908], ["Si", 0.246, 0.7992, 0.9522], ["O", 0.1755, 0.8739, 0.6011], ["O", 0.5296, 0.9877, 0.6941], ["O", 0.7018, 0.3653, 0.5902], ["O", 0.4484, 0.3365, 0.6258], ["Si", 0.9645, 0.8619, 0.8694], ["O", 0.2772, 0.8648, 0.682], ["O", 0.6914, 0.8495, 0.8012], ["Si", 0.1077, 0.9064, 0.5584], ["O", 0.0231, 0.1505, 0.9623], ["O", 0.8787, 0.7534, 0.8828], ["O", 0.4414, 0.3337, 0.4561], ["O", 0.2458, 0.5376, 0.9356], ["O", 0.1163, 0.539, 0.6386], ["O", 0.0994, 0.1242, 0.7968], ["O", 0.0573, 0.7871, 0.5365], ["Si", 0.1242, 0.4621, 0.5966], ["O", 0.5932, 0.6443, 0.8089], ["O", 0.2084, 0.7257, 0.7779], ["O", 0.55, 0.0744, 0.4617], ["Si", 0.8913, 0.6162, 0.8959], ["Ta", 0.5087, 0.2179, 0.4983], ["Si", 0.0847, 0.2705, 0.7978], ["Ta", 0.3089, 0.7515, 0.7369], ["O", 0.1936, 0.7307, 0.4793], ["O", 0.6441, 0.646, 0.6562], ["O", 0.5639, 0.5823, 0.4584], ["O", 0.3434, 0.0085, 0.6355], ["O", 0.184, 0.9298, 0.9523], ["O", 0.2153, 0.0764, 0.7281], ["O", 0.407, 0.7659, 0.8331], ["O", 0.6169, 0.7279, 0.8882], ["O", 0.3663, 0.1265, 0.8057], ["Ta", 0.592, 0.6593, 0.5071], ["O", 0.4328, 0.6515, 0.7522], ["O", 0.7057, 0.8565, 0.9443], ["O", 0.6801, 0.2967, 0.7441], ["O", 0.3732, 0.1861, 0.6858], ["O", 0.6029, 0.5132, 0.5381], ["O", 0.6826, 0.1499, 0.6734], ["Si", 0.8567, 0.0296, 0.5731], ["O", 0.9919, 0.9833, 0.5704], ["O", 0.1981, 0.5924, 0.8595], ["O", 0.35, 0.9205, 0.7495], ["O", 0.9917, 0.4171, 0.5836], ["Si", 0.1964, 0.3043, 0.8736], ["Si", 0.9205, 0.914, 0.7147], ["Ta", 0.3702, 0.0204, 0.6942], ["O", 0.2376, 0.9209, 0.8251], ["O", 0.6025, 0.8717, 0.6301], ["Si", 0.2474, 0.0289, 0.4841], ["O", 0.2114, 0.3513, 0.6045], ["O", 0.8361, 0.6197, 0.7017], ["O", 0.5201, 0.1523, 0.9677], ["O", 0.6582, 0.2682, 0.4882], ["Si", 0.677, 0.7234, 0.9344], ["O", 0.5275, 0.4362, 0.7819], ["O", 0.1603, 0.7144, 0.9775], ["Si", 0.0471, 0.7442, 0.4889], ["Ta", 0.4086, 0.2064, 0.9292], ["O", 0.8681, 0.9536, 0.7583], ["O", 0.3723, 0.083, 0.887], ["Si", 0.2889, 0.8752, 0.631], ["O", 0.7265, 0.4322, 0.6766], ["Si", 0.1761, 0.542, 0.6837], ["O", 0.7652, 0.9683, 0.5428], ["O", 0.8727, 0.358, 0.9738], ["O", 0.1789, 0.5433, 0.5608], ["Ta", 0.1135, 0.0716, 0.9269], ["O", 0.9942, 0.7922, 0.7164], ["O", 0.6046, 0.7231, 0.5665], ["O", 0.1058, 0.3994, 0.8921], ["O", 0.8898, 0.9278, 0.8345]]}, "definitions": "The barrier for holes is the channel's valence edge less the insulator's, and that for electrons is the insulator's conduction edge less the channel's. By our own rule, the glass's valence edge passes over one filled level for every 20 anions, which in oxides usually puts it 0.2 to 0.7 eV under the highest, and with nitrogen can put it further. Its conduction edge passes over up to as many empty levels that are spread over fewer than ten atoms.", "run_times": ["r²SCAN and HSE06 on the channel's crystal in our DFT code (8 atoms): 85 s on 16 vCPUs (Intel Xeon).", "melt, quench and vibrations of the glass with PET-MAD, 6 runs (104 atoms): 1,718 to 2,191 s each on 4 vCPUs (AMD EPYC).", "r²SCAN relaxation of the glass in our DFT code, 6 runs (104 atoms): 182 to 539 s each on 16 vCPUs (AMD EPYC, Intel Xeon).", "levels of the glass in our DFT code, once with HSE06 and twice with dielectric-dependent PBE0, 6 runs (104 atoms): 229 to 577 s each on 16 vCPUs (AMD EPYC, Intel Xeon).", "melt and quench of the insulator on the channel with PET-MAD, 10 runs (230 atoms): 535 to 1,407 s each on 16 vCPUs (AMD EPYC, Intel Xeon).", "r²SCAN relaxation of the stack in our DFT code, 10 runs (230 atoms): 149 to 795 s each on 16 vCPUs (AMD EPYC, Intel Xeon)."]}